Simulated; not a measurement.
{"formula": "Hf2S3", "space_group": "R-3", "property": "optical response and colour of a metal", "method": {"name": "r²SCAN", "program": "dft", "known_error": "In our tests on 21 metals, its reflectance near 633 nm missed the measured one by 4 percentage points in the median, but by 19 to 28 in copper, TiN and AuAl₂, and in an earlier test by 38 in VN."}, "notes": ["The spectrum is that of independent particles, without local fields or spin–orbit coupling. The free electrons' damping isn't calculated, but taken as 0.1 eV. The transitions between bands are smeared by 0.1 eV, and their lifetimes, which would smooth peaks and dips, are left out.", "A reflectance is a flat surface's at normal incidence, and the colour is that of its mirror reflection in daylight. They and ε are means over polarisations. The film is free-standing and has that mean ε, and the sunlight is AM1.5G. The sphere is far smaller than the wavelength, and a value for a range is a mean over photon energy. The dip is the lowest clear local minimum from 390 to 750 nm, and its place is only rough.", "The lowest plasmon is taken as the first energy at which ε₁ rises through zero with an ε₂ under 2, or under 5 if that zero is sharp. The strongest peak of energy loss can lie far higher. Over 8 eV ε₁ often grazes zero, so the plasmon can be many eV wide, and another zero could have counted. Its energy hasn't been tested against measurement."], "caution": "The crystal's structure or ground state is in some doubt; see the notes after the results.", "values": {"unscreened_plasma_energy_of_free_electrons_eV": 3.21, "least_unscreened_plasma_energy_over_polarisations_eV": 1.62, "polarisation_of_plasmon_and_onset": "across c", "lowest_plasmon_eV": 20.38, "interband_onset_eV": null, "reflectance_percent": {"450 nm": 16, "550 nm": 22, "633 nm": 45, "650 nm": 46}, "permittivity_at_633_nm": {"ε1": -2.3, "ε2": 6.5}, "dip_in_reflectance": {"wavelength_nm": 510, "reflectance_percent": 13}, "interband_ε2": {"0.5 eV": 14, "0.75 eV": 20, "1 eV": 19, "1.25 eV": 16, "1.5 eV": 14, "2 eV": 5.8, "3 eV": 2.6, "5 eV": 5.7}, "plasmonic_quality_−ε1/ε2_at_633_nm": 0.36, "colour_CIELAB": {"L*": 58, "a*": 24, "b*": 19, "C*": 31}, "sunlight_absorbed_by_an_opaque_piece_percent": 57, "daylight_through_a_10_nm_film_percent": 70, "width_of_hyperbolic_range_eV": 0.07, "absorption_of_a_small_sphere_in_water_um2_per_um3": {"400 to 700 nm": 21, "700 to 1350 nm": 10}, "mean_interband_ε2_from_800_to_2500_nm": 17}, "structure": {"cell": {"a": 6.194, "c": 18.308}, "sites": [["Hf", "3a", 0, 0, 0], ["Hf", "3b", 0, 0, 0.5], ["Hf", "6c", 0, 0, 0.1685], ["S", "18f", 0.0025, 0.3375, 0.2506]], "relaxed_in": "r²SCAN", "starting_structure": "a guess, made by putting other elements into another crystal's structure, and relaxing or resizing it with learned potentials"}, "ground_state": {"method": "r²SCAN", "program": "dft", "energy_above_hull_meV_per_atom": 43, "magnetic_order": "none"}, "notes_on_the_results": {"notes": ["The free electrons' plasma energy is 3.21 eV (3.8 across c and 1.6 along c). The plasmon is given for light polarised across c, where the crystal conducts best. That polarisation's ε₁ first rises through zero at 2.25 eV, but with an ε₂ of 2.9 that is too damped to count as a plasmon. With such a loss a zero counts only if its width is under a fifth of its energy, and this one's width is 0.49 eV. The lowest zero that is sharp, or has little loss, is the plasmon at 20.38 eV.", "Up to 8 eV, the mean ε₂ of the transitions between bands has a local peak of 20 at 0.8 eV. For light polarised across c, the ε₂ of the transitions between bands is already over 1 at 0.3 eV, the lowest energy that is looked at, so no onset is given. A clear window, in which it stays under 1 just above the plasmon, is looked for only where the plasmon lies under 5 eV.", "Between 0.5 and 5 eV, a small sphere of it in water absorbs with its most prominent peak at 2.12 eV, where its cross-section for each volume is 42 μm² per μm³ and ε is −1.4 + 4.0i for the polarisation that absorbs most. The sphere's plasmon needs ε₁ near −3.5 and a small ε₂.", "From 0.51 eV to 0.58 eV the crystal is hyperbolic: ε₁ is negative for one polarisation and positive for another, and in both larger in size than ε₂. The loss matters least at 0.56 eV, where ε is −25 + 22i across c and 20 + 19i along c. Its lower end is set by the positive ε₁, and just beyond it ε is 18 + 18i along c. Its upper end is set by the negative ε₁, and just beyond it ε is −21 + 21i across c.", "The remaining notes are on the crystal's structure and ground state.", "Another structure of this formula, one built by analogy with a form of Hf₂Se₃, in space group Cc, lies 40 meV per atom below the crystal."]}, "run_times": {"this_property": ["r²SCAN single point with independent-particle optics (10 atoms, 7×7×7 k-mesh, 150 bands, k·p interpolation between the k-points): 2.0 min on 4 vCPUs (AMD EPYC)."]}}